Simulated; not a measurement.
{"material": "amorphous SiO₂/largely crystalline HfO₂ with an oxide layer of 75% Li and 25% V", "family": "dipole layers between amorphous silica and largely crystalline hafnia", "design": {"dopant": "V", "codopant": "Li", "share": 75}, "added_cations_1e14_per_cm2": {"Li": 5.44, "V": 1.81}, "method": "Learned potentials made this structure. NEP89 quenched the two films, and PET-MAD relaxed them, and then, with every mass set to 25 u, melted the middle of the stack at 5000 K, held it at 3200 K for 4.5 ps, cooled it to 1400 K in 9 ps and then to 100 K, and relaxed it. r²SCAN at 500 eV (PAW, Γ point, dipole correction) then relaxed it for up to 12 steps, towards 0.12 eV/Å. Atoms tagged 0 stayed where the potentials put them, and those tagged 2 moved as one body. The undoped stacks' and crystalline oxides' values were calculated beforehand in the DFT code, with the same PAW files. A threshold shift is the vacuum step of a blank, which is the same stack with a layer of HfO₂, less this stack's.", "check_against_measurements": "This method missed its check: for six elements, differences between mean shifts were 0.32 V off, where 0.25 was allowed and predicting no change gives 0.44. That supports a large change's direction, and not its size. The other quantities are unchecked. No measured shift was compared for Li. No measured shift was compared for V.", "limits": "There is no silicon channel, gate metal or fixed charge, and the layer was put at the interface by hand. The potentials have no explicit long-range electrostatics. PET-MAD's energies favour large dipoles more than r²SCAN's do, so it probably exaggerates differences between layers. The slab's free faces can set its gap. The melt's height is fixed by an assumed volume for each oxide, which the added thickness mostly repeats.", "note": "This is one small glass. Its step scatters from glass to glass by 0.6 to 1.2 V, depending on the layer, so only the mean of many is a prediction. A state's shares are as the DFT code divides it among the atoms, and another division would give other shares.", "zero_of_the_shifts": "The blank only adds HfO₂ to HfO₂, which should shift nothing, yet its vacuum step lies 0.26 ± 0.05 V from that of the stack with no layer, for an unknown cause. So the zero of these shifts is unsure by about that much, and those from the blank were mostly more negative than the measured ones.", "threshold_shift_of_all_cells_V": {"mean": -0.813, "standard_error": 0.087, "cells": 126, "mean_from_the_stack_with_no_layer": -0.547}, "r2SCAN": {"vacuum_step_hafnia_less_silica_eV": -0.499, "slab_gap_eV": 1.955, "highest_filled_state_shares": {"O": 0.93, "Si": 0.0, "Hf": 0.05, "V": 0.0, "Li": 0.02}, "lowest_empty_state_shares": {"O": 0.24, "Si": 0.0, "Hf": 0.03, "V": 0.73, "Li": 0.0}, "threshold_shift_V": -0.048, "largest_force_left_eV_per_angstrom": 0.043, "dopants": {"Li": {"effective_coordination_number": 2.82, "oxygen_bond_angstrom": 1.979, "share_of_its_oxygens_on_Si": 0.5, "share_of_its_oxygens_on_Hf": 0.56}, "V": {"effective_coordination_number": 4.23, "oxygen_bond_angstrom": 1.748, "share_of_its_oxygens_on_Si": 0.0, "share_of_its_oxygens_on_Hf": 0.89}}, "Si_O_Si_bridges": 45, "oxygens_on_one_Si": 6, "O_O_bonds": 0}, "structure_from_the_learned_potentials": {"cell_angstrom": [10.5, 10.5, 28.0], "elements": "O O Si Si O O O O O Si O O O Si Si Si O O Si O Si O O Si O Si O Si O O O O O O O Si Si O Si O Si Si Si O O O Si Si O Si O O O O Si O O Si O O O O O O Si O O O O O Si O Hf O O O O Hf Hf Hf O O O O O Hf O Hf O Hf O O O O Hf Hf O O Hf O O O Hf Hf Hf O O O O Hf O O Hf O O Hf Hf O O O O O O O O Hf O Hf O O O O Hf O O O Hf Hf O Hf O O Hf O V V O O Li O O Li Li O Li Li Li O O O", "tags": "0101110001010011111010110011101101100000001000010100000110111011010100112212122211112121211122221212111212221122211211221221111211121221222112121111111111111111", "positions_angstrom": [[4.548, 9.423, 6.244], [9.812, 3.494, 9.327], [1.286, 8.733, 8.853], [0.676, 2.657, 9.648], [3.77, 1.744, 13.324], [3.513, 1.104, 10.695], [8.358, 1.677, 8.414], [8.595, 7.397, 7.708], [8.01, 4.345, 7.519], [4.426, 6.61, 10.23], [7.079, 8.586, 5.755], [0.412, 1.642, 10.904], [4.397, 6.359, 8.631], [4.321, 5.8, 7.134], [5.58, 8.903, 11.78], [3.446, 0.637, 12.261], [8.915, 8.776, 9.843], [7.583, 5.606, 12.635], [8.977, 6.208, 11.937], [0.946, 1.65, 8.396], [9.356, 7.355, 9.159], [2.76, 8.645, 8.166], [5.925, 1.488, 9.655], [5.522, 5.979, 15.689], [8.089, 6.135, 5.528], [7.242, 4.876, 6.175], [7.04, 9.606, 11.462], [4.387, 2.112, 9.755], [4.498, 9.898, 12.423], [6.336, 0.711, 5.272], [4.852, 8.172, 10.502], [2.973, 6.022, 10.618], [6.229, 2.314, 7.312], [5.944, 7.784, 12.898], [2.547, 4.334, 12.507], [0.662, 1.818, 6.786], [0.393, 9.435, 6.178], [3.767, 2.085, 8.246], [6.037, 2.273, 5.714], [2.039, 2.406, 6.21], [8.977, 3.139, 7.983], [6.831, 1.205, 8.312], [0.724, 0.091, 11.348], [0.237, 0.528, 5.879], [6.647, 10.227, 7.691], [4.456, 2.57, 5.573], [3.451, 2.866, 6.829], [8.59, 9.093, 11.393], [1.895, 8.942, 5.737], [2.874, 4.405, 10.981], [9.952, 2.892, 6.701], [6.951, 3.549, 5.203], [3.434, 4.455, 7.111], [9.718, 8.455, 5.585], [8.378, 7.651, 6.12], [4.242, 3.581, 10.43], [1.771, 3.749, 9.962], [3.227, 8.516, 6.592], [9.679, 10.252, 11.838], [10.108, 5.39, 12.657], [1.888, 0.046, 12.479], [3.613, 6.975, 6.264], [2.108, 7.291, 14.899], [5.33, 5.595, 14.099], [6.135, 9.835, 6.194], [8.914, 6.225, 10.261], [0.512, 7.299, 9.03], [8.906, 7.817, 12.313], [0.296, 9.447, 7.792], [5.799, 5.492, 6.568], [6.062, 6.164, 12.742], [1.26, 9.586, 10.213], [1.526, 0.092, 21.268], [5.36, 8.846, 20.789], [1.158, 3.526, 19.125], [0.157, 0.095, 22.741], [9.237, 7.112, 18.934], [9.363, 1.841, 22.368], [1.525, 7.092, 21.267], [9.363, 8.84, 22.371], [3.244, 3.403, 15.469], [3.55, 1.725, 17.304], [8.529, 1.397, 17.316], [5.987, 2.219, 16.928], [5.406, 7.095, 22.747], [7.808, 7.255, 17.442], [8.217, 0.091, 22.796], [5.036, 5.376, 18.655], [2.637, 1.842, 20.984], [10.348, 5.356, 18.612], [3.852, 3.773, 18.598], [6.519, 7.253, 15.75], [0.158, 7.094, 22.741], [8.217, 3.592, 22.795], [4.11, 8.84, 22.372], [6.774, 7.092, 21.273], [4.141, 6.047, 16.551], [0.11, 5.347, 20.784], [2.578, 10.407, 17.362], [7.885, 1.842, 20.984], [3.703, 8.694, 17.12], [6.563, 9.189, 17.451], [7.675, 3.546, 17.258], [1.525, 3.592, 21.267], [4.963, 8.69, 18.691], [8.217, 7.091, 22.797], [5.406, 0.094, 22.745], [7.886, 5.343, 20.984], [3.176, 0.107, 15.416], [5.054, 1.946, 18.668], [7.888, 8.841, 20.985], [5.406, 3.594, 22.747], [4.109, 5.341, 22.373], [1.21, 7.077, 19.059], [8.932, 8.986, 17.244], [4.11, 1.84, 22.374], [4.394, 1.728, 15.319], [6.52, 7.008, 18.983], [0.111, 8.846, 20.784], [5.359, 5.346, 20.79], [3.962, 6.971, 19.026], [0.157, 3.593, 22.739], [2.965, 3.592, 22.795], [4.079, 0.003, 18.889], [8.186, 3.177, 15.324], [10.35, 1.824, 18.69], [6.461, 3.628, 19.104], [6.775, 0.091, 21.273], [6.669, 0.444, 19.136], [9.207, 3.516, 18.634], [5.417, 5.821, 11.29], [2.965, 0.091, 22.796], [2.344, 7.121, 16.745], [0.11, 1.846, 20.782], [2.639, 8.842, 20.981], [1.232, 0.071, 19.095], [9.362, 5.342, 22.369], [6.774, 3.592, 21.273], [5.359, 1.847, 20.789], [2.308, 3.437, 17.219], [8.766, 5.459, 17.133], [2.964, 7.091, 22.794], [0.004, 8.736, 18.69], [2.638, 5.342, 20.982], [7.95, 10.446, 17.998], [7.12, 2.159, 14.296], [6.232, 4.995, 16.831], [1.019, 1.843, 17.089], [1.413, 5.668, 13.342], [9.191, 10.459, 19.209], [5.723, 3.065, 14.207], [3.798, 3.788, 13.665], [6.193, 9.229, 15.469], [1.284, 5.271, 17.104], [2.405, 9.112, 14.44], [8.937, 4.186, 13.71], [8.967, 1.672, 11.501], [1.164, 8.877, 17.049], [6.388, 0.645, 14.798], [7.946, 2.227, 12.847]]}, "structure_after_r2SCAN": {"cell_angstrom": [10.5, 10.5, 28.0], "elements": "O O Si Si O O O O O Si O O O Si Si Si O O Si O Si O O Si O Si O Si O O O O O O O Si Si O Si O Si Si Si O O O Si Si O Si O O O O Si O O Si O O O O O O Si O O O O O Si O Hf O O O O Hf Hf Hf O O O O O Hf O Hf O Hf O O O O Hf Hf O O Hf O O O Hf Hf Hf O O O O Hf O O Hf O O Hf Hf O O O O O O O O Hf O Hf O O O O Hf O O O Hf Hf O Hf O O Hf O V V O O Li O O Li Li O Li Li Li O O O", "tags": "0101110001010011111010110011101101100000001000010100000110111011010100112212122211112121211122221212111212221122211211221221111211121221222112121111111111111111", "positions_angstrom": [[4.548, 9.423, 6.244], [9.812, 3.468, 9.333], [1.286, 8.733, 8.853], [0.702, 2.663, 9.647], [4.024, 1.645, 13.135], [3.539, 0.968, 10.607], [8.358, 1.677, 8.414], [8.595, 7.397, 7.708], [8.01, 4.345, 7.519], [4.518, 6.537, 10.219], [7.079, 8.586, 5.755], [0.444, 1.628, 10.88], [4.397, 6.359, 8.631], [4.321, 5.8, 7.134], [5.645, 8.793, 11.761], [3.509, 0.517, 12.183], [8.922, 8.762, 9.838], [7.73, 5.516, 12.549], [9.102, 6.145, 11.877], [0.946, 1.65, 8.396], [9.363, 7.349, 9.15], [2.76, 8.645, 8.166], [5.946, 1.472, 9.655], [5.804, 5.598, 15.454], [8.089, 6.135, 5.528], [7.242, 4.876, 6.175], [7.09, 9.53, 11.494], [4.393, 2.048, 9.749], [4.471, 9.704, 12.364], [6.336, 0.711, 5.272], [4.963, 8.089, 10.456], [3.093, 5.959, 10.708], [6.229, 2.314, 7.312], [6.008, 7.636, 12.847], [2.581, 4.172, 12.512], [0.662, 1.818, 6.786], [0.393, 9.435, 6.178], [3.767, 2.085, 8.246], [6.037, 2.273, 5.714], [2.039, 2.406, 6.21], [8.977, 3.139, 7.983], [6.831, 1.205, 8.312], [0.754, 0.087, 11.354], [0.237, 0.528, 5.879], [6.647, 10.227, 7.691], [4.456, 2.57, 5.573], [3.451, 2.866, 6.829], [8.65, 9.042, 11.408], [1.895, 8.942, 5.737], [2.909, 4.336, 10.999], [9.952, 2.892, 6.701], [6.951, 3.549, 5.203], [3.434, 4.455, 7.111], [9.718, 8.455, 5.585], [8.378, 7.651, 6.12], [4.257, 3.5, 10.446], [1.796, 3.762, 9.931], [3.227, 8.516, 6.592], [9.723, 10.212, 11.824], [10.28, 5.329, 12.515], [1.932, 0.05, 12.462], [3.613, 6.975, 6.264], [2.4, 6.925, 14.664], [5.439, 5.331, 13.873], [6.135, 9.835, 6.194], [8.937, 6.192, 10.21], [0.512, 7.299, 9.03], [9.014, 7.749, 12.286], [0.296, 9.447, 7.792], [5.799, 5.492, 6.568], [6.202, 6.021, 12.608], [1.277, 9.575, 10.213], [1.927, -0.266, 20.947], [5.762, 8.488, 20.467], [1.523, 3.172, 18.827], [0.558, -0.262, 22.419], [9.621, 6.775, 18.6], [9.764, 1.483, 22.047], [1.926, 6.734, 20.945], [9.764, 8.482, 22.049], [3.658, 3.156, 15.284], [3.888, 1.396, 17.046], [8.897, 1.042, 16.983], [6.348, 1.821, 16.634], [5.807, 6.737, 22.426], [8.196, 6.929, 17.107], [8.618, -0.267, 22.475], [5.402, 5.023, 18.369], [3.039, 1.484, 20.663], [10.687, 4.997, 18.301], [4.223, 3.422, 18.354], [6.845, 6.838, 15.473], [0.559, 6.736, 22.42], [8.618, 3.234, 22.474], [4.511, 8.482, 22.05], [7.175, 6.734, 20.952], [4.473, 5.716, 16.376], [0.511, 4.99, 20.462], [2.978, 10.058, 17.071], [8.287, 1.484, 20.663], [4.069, 8.324, 16.831], [6.948, 8.851, 17.082], [8.038, 3.187, 16.953], [1.926, 3.234, 20.946], [5.359, 8.33, 18.379], [8.618, 6.733, 22.476], [5.807, -0.264, 22.424], [8.287, 4.985, 20.662], [3.593, -0.209, 15.133], [5.416, 1.596, 18.376], [8.289, 8.483, 20.663], [5.807, 3.236, 22.426], [4.511, 4.983, 22.052], [1.6, 6.743, 18.7], [9.324, 8.656, 16.914], [4.512, 1.482, 22.052], [4.765, 1.462, 15.079], [6.908, 6.661, 18.633], [0.512, 8.488, 20.463], [5.761, 4.988, 20.468], [4.36, 6.636, 18.795], [0.558, 3.235, 22.418], [3.366, 3.235, 22.474], [4.481, -0.355, 18.578], [8.555, 2.831, 15.016], [10.717, 1.464, 18.375], [6.844, 3.263, 18.788], [7.176, -0.267, 20.952], [7.058, 0.057, 18.819], [9.58, 3.159, 18.315], [5.607, 5.72, 11.128], [3.366, -0.267, 22.474], [2.665, 6.772, 16.52], [0.511, 1.489, 20.461], [3.04, 8.484, 20.659], [1.63, -0.272, 18.781], [9.763, 4.984, 22.048], [7.175, 3.234, 20.952], [5.76, 1.489, 20.468], [2.658, 3.102, 16.976], [9.086, 5.098, 16.831], [3.366, 6.734, 22.473], [0.379, 8.41, 18.37], [3.039, 4.984, 20.661], [8.322, 10.092, 17.666], [7.434, 1.936, 13.954], [6.522, 4.55, 16.505], [1.369, 1.515, 16.776], [1.588, 5.6, 13.344], [9.58, 10.113, 18.884], [6.058, 2.865, 14.003], [4.003, 3.61, 13.502], [6.487, 8.867, 15.118], [1.606, 4.914, 16.811], [2.786, 8.75, 14.25], [9.292, 3.857, 13.378], [8.926, 1.599, 10.996], [1.537, 8.566, 16.731], [6.707, 0.391, 14.366], [8.192, 2.187, 12.48]]}, "run_times": ["melt and quench of 2 cells with the learned potential PET-MAD, 64 runs (160 atoms): 2,052 to 5,844 s each on 4 vCPUs (AMD EPYC, Intel Xeon).", "r²SCAN relaxation, 127 runs (160 atoms): 99 to 671 s each on 16 vCPUs (AMD EPYC, Intel Xeon).", "HSE06 single point, 4 runs (160 atoms): 463 to 882 s each on 16 vCPUs (AMD EPYC, Intel Xeon)."]}